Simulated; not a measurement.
{"formula": "TiCoRhSn", "space_group": "F-43m", "property": "magnetic ground state among collinear orders", "method": {"name": "r²SCAN", "program": "dft", "known_error": "On metals of V to Ni other than oxides and halides in our tests, it told rightly whether a magnet has a net moment or is an antiferromagnet in 82 of 96, made strong magnets' net moments 14% too large on average, and gave moments to 13 of 22 that have no magnetic order. Its competing phases and elements may have used any of our builds. Put on one zero, their energies agreed within 0.13 meV per atom in nine of ten, but about one magnetic run in fifty ended in another state."}, "notes": ["The moments are spins alone, and a site's is that within a sphere whose radius is about 0.4 of its atom's shortest bond.", "The values with spin–orbit coupling rest on a further run, with no atom moved and the spins started along c. All the others leave it out.", "The polarisation is averaged over about 0.1 eV.", "r²SCAN puts the magnetic metals Cr, Fe and Co too low in energy beside many of their compounds, so one that has been made can seem unstable, most of all where that element is among its competing phases.", "r²SCAN can give a metal moments that are too large, or that the real one lacks, and can choose the wrong order."], "caution": "Some of these results are doubtful; see the notes after them.", "structure": {"cell": {"a": 6.216}, "sites": [["Ti", "4a", 0, 0, 0], ["Co", "4c", 0.25, 0.25, 0.25], ["Rh", "4d", 0.75, 0.75, 0.75], ["Sn", "4b", 0.5, 0.5, 0.5]], "relaxed_in": "r²SCAN", "starting_structure": "a calculated one from the Alexandria database"}, "values": {"magnetic_order": "ferromagnetic", "kind_of_order_is_decided_in_this_method": true, "net_moment_μB_per_formula_unit": 2.0, "magnetisation_T": 0.39, "site_moments_μB": {"Ti": 0.09, "Co": 1.65, "Rh": 0.32}, "spin_polarisation_at_fermi_level_percent": 100, "whole_band_gap_of_the_insulating_spin_eV": 0.68, "with_spin_orbit": {"sizes_of_spin_moments_μB": {"Co": 1.65, "Rh": 0.32}, "net_spin_moment_μB_per_formula_unit": 2.0}, "without_it_on_the_same_k_points": {"sizes_of_spin_moments_μB": {"Co": 1.65, "Rh": 0.32}, "net_spin_moment_μB_per_formula_unit": 2.0}, "list_of_orders": [{"order": "parallel spins", "energy_meV_per_magnetic_atom": 0}, {"order": "spins opposed in 1/4 of the Co–Co pairs at 4.40 Å and half at 6.22 Å", "energy_meV_per_magnetic_atom": 16.5}, {"order": "spins opposed in half of the Co–Co pairs at 4.40 Å and all at 6.22 Å", "energy_meV_per_magnetic_atom": 25}, {"order": "spins opposed in 2/3 of the Co–Co pairs at 4.40 Å and 1/3 at 6.22 Å", "energy_meV_per_magnetic_atom": 28}]}, "ground_state": {"method": "r²SCAN", "program": "dft", "energy_above_hull_meV_per_atom": 4}, "notes_on_the_results": {"notes": ["By their coarse meshes of k-points, the list's energies can be several meV off.", "The crystal's relaxation moved far from the starting structure.", "The crystal's relaxation began in space group I-4m2 with 4 atoms in the primitive cell, and ended within 0.03 Å of the higher symmetry of space group F-43m.", "This is the lowest state found from 11 collinear starts. The list's distances and energies, per Co, are from rougher runs with fewer k-points, on the structure relaxed from parallel spins. With the two compared states relaxed and with the full k-points, the best other state of short period (spins opposed in half of the pairs at 4.40 Å and all at 6.22 Å) lies 25 meV per Co higher. An order that turns over less often, as with two layers up and two down, or unevenly, as with one spin in four, lies closer to parallel spins, at +16.3 meV per Co with the full k-points, but isn't counted as the best other state. The list leaves out further states, from +31 up.", "It is a half-metal, with its gap in the minority spin."]}}